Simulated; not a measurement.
{"formula": "Er3Co2Ge4", "space_group": "C2/m", "property": "Bader charges", "method": {"name": "r²SCAN, with Bader's analysis of the density", "program": "our DFT code", "known_error": "In our tests on ten compounds of lanthanides with 4f in the core, our DFT code's charge on the lanthanide was 0.03 to 0.08 e higher than VASP's, and no other element's differed by more."}, "notes": ["Sites are numbered by element in the order of the structure's list, and are given only where an element's atoms differ by 0.05 e or more.", "A Bader charge is not an oxidation state: in a salt it's usually smaller, and in an alloy it also counts how the atoms share the space.", "Our own script averages the atoms' charges, and gives any maximum of the density on a bond between two like atoms of a non-metal or metalloid to those atoms.", "Electrons between the atoms, as in an electride, count as an atom's unless the density has a maximum there.", "The remaining notes are on the crystal's structure and ground state.", "Er is calculated as trivalent, with its 4f electrons held in the core, so their moment and levels are left out. Its PAW file is pslibrary's, regenerated with an added f projector that was set by agreement with VASP.", "r²SCAN puts the magnetic metals Cr, Fe and Co too low in energy beside many of their compounds, so one that has been made can seem unstable, most of all where that element is among its competing phases.", "r²SCAN can give a metal moments that are too large, or that the real one lacks, and can choose the wrong order."], "values": {"mean_charges_e": {"Er": 1.54, "Co": -0.38, "Ge": -0.96}, "charges_of_unlike_sites_e": {"Ge1": -0.87, "Ge2": -1.05}, "mean_basin_volumes_Å3": {"Er": 15.8, "Co": 14.4, "Ge": 21.8}}, "structure": {"cell": {"a": 10.48, "b": 4.131, "c": 7.957, "beta": 107.99}, "sites": [["Er", "2a", 0, 0, 0], ["Er", "4i", 0.3738, 0, 0.3088], ["Co", "4i", 0.3117, 0, 0.633], ["Ge", "4i", 0.0947, 0, 0.4], ["Ge", "4i", 0.291, 0, 0.9214]], "relaxed_in": "r²SCAN", "starting_structure": "a calculated one from the Materials Project"}, "ground_state": {"method": "r²SCAN", "program": "our DFT code", "energy_above_hull_meV_per_atom": 5, "magnetic_order_without_4f_moments": "antiferromagnetic"}, "run_times": {"this_property": ["Our DFT code, r²SCAN single point with Bader charges (18 atoms, 288 k-points, spin-polarised): 3.0 min on 16 vCPUs (AMD EPYC)."]}}